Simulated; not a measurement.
{"formula": "ScHBr2", "space_group": "R3m", "property": "effective masses", "method": {"name": "r²SCAN+rVV10 without spin–orbit coupling or phonons, as the bare bands' conductivity masses, averaged over each edge's carriers at 300 K", "program": "The DFT code and BoltzTraP2 26.3.1", "known_error": "In our tests against HSE06 with spin–orbit coupling, r²SCAN's mean masses were 8% off for the electrons of 12 semiconductors and 13% off for the holes of nine, which were mostly too light."}, "notes": ["A carrier's mass is the harmonic mean over directions.", "The distance to the next band is the least at one k-point, among the states within 0.1 eV of the edge.", "Coordinates of k are in the reciprocal axes of the conventional cell.", "The remaining notes are on the crystal's structure and ground state.", "The gap of a halide in r²SCAN+rVV10 is typically 25 to 35% too narrow, by our tests."], "structure": {"cell": {"a": 3.586, "c": 20.755}, "sites": [["Sc", "3a", 0, 0, 0], ["H", "3a", 0, 0, 0.3333], ["Br", "3a", 0, 0, 0.5781], ["Br", "3a", 0, 0, 0.7551]], "relaxed_in": "r²SCAN+rVV10", "starting_structure": "a calculated one from the Alexandria database"}, "values": {"electron_mass_mₑ": 1.7, "electron_masses_by_direction_mₑ": {"in the ab plane": 2.3, "along c": 1.1}, "electron_density_of_states_mass_mₑ": 5.7, "effective_density_of_conduction_states_at_300_K_per_cm3": 3.4e+20, "conduction_bottom_at": "near k = (0.12, 0.12, 0)", "distance_to_the_next_conduction_band_eV": 0.16, "hole_mass_mₑ": 1.1, "hole_masses_by_direction_mₑ": {"in the ab plane": 1.5, "along c": 0.7}, "hole_density_of_states_mass_mₑ": 1.5, "effective_density_of_valence_states_at_300_K_per_cm3": 4.6e+19, "valence_top_at": "zone-boundary point k = (0, 0, 1.5)", "distance_to_the_next_valence_band_eV": 0.96}, "ground_state": {"method": "r²SCAN+rVV10", "program": "dft", "energy_above_hull_meV_per_atom": 0, "magnetic_order": "none"}, "run_times": {"this_property": ["r²SCAN+rVV10 single point with band energies, 6 runs (4 atoms, 196 k-points): from 9 s (bands at 257 k-points) to 22 s (bands at 80 k-points) on 4 vCPUs (Intel Xeon), summing to 82 s.", "BoltzTraP2, band interpolation and Boltzmann transport (4 atoms, 4 bands, 553 irreducible k-points): 8 s on 4 vCPUs (Intel Xeon).", "Together these used 6.0 vCPU-minutes."]}}